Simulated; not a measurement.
{"material": "amorphous Zr₆₀Ta₂₃Ge₁₇ oxide", "nominal_atomic_percent": {"Ge": 5.46, "O": 67.9, "Ta": 7.38, "Zr": 19.26}, "how_its_cells_were_made": "The learned potential PET-MAD-S 1.6 cooled 6 melts of about 99 atoms (starting temperature 3300 to 4200 K) at 73 to 260 K/ps, with its pressure corrected to DFT's, to 45% of their starting temperature, and then to 300 K in a few ps. VASP, in r²SCAN+rVV10 without spin, then relaxed each glass's atoms and volume at 0 K. Springs kept the hot anions from pairing. So fast a quench leaves more disorder than a real glass has, and the composition may really crystallise or unmix.", "cell": "Number 2 of 6. One cell's values scatter about the glass's.", "atoms_in_the_cell": {"Ge": 6, "O": 65, "Ta": 6, "Zr": 19}, "structure": {"method": "A learned potential's quench, last relaxed in r²SCAN+rVV10 by our DFT code.", "cubic_cell_side_angstrom": 10.776, "positions_angstrom": {"Ge": [[7.77, 0.27, 0.18], [9.31, 1.85, 3.76], [2.74, 4.15, 0.1], [1.45, 7.37, 5.52], [2.13, 0.59, 10.07], [0.15, 8.27, 10.08]], "O": [[7.96, 0.26, 9.25], [0.74, 1.08, 0.22], [7.1, 5.73, 7.25], [0.95, 6.77, 9.73], [0.06, 9.36, 8.74], [8.97, 8.15, 2.93], [4.57, 5.64, 5.96], [0.83, 6.81, 1.74], [1.94, 1.19, 8.42], [9.66, 2.04, 5.41], [6.25, 6.47, 1.67], [3.02, 1.96, 2.77], [8.63, 5.83, 1.57], [5.53, 10.13, 8.27], [0.25, 10.76, 6.59], [1.77, 1.98, 4.91], [5.2, 0.85, 3.35], [10.19, 4.08, 6.81], [2.87, 4.27, 4.37], [6.26, 8.45, 0.04], [0.65, 9.63, 3.1], [8.29, 10.34, 6.31], [2.04, 8.12, 6.92], [10.11, 3.74, 0.98], [7.54, 3.12, 9.82], [3.05, 10.64, 5.94], [8.37, 5.51, 4.63], [5.16, 7.59, 4.22], [6.32, 5.85, 9.74], [2.03, 4.14, 1.72], [8.88, 1.46, 0.82], [6.62, 9.24, 2.49], [7.64, 8.15, 5.32], [0.1, 1.89, 2.83], [0.83, 9.22, 0.6], [10.01, 1.73, 8.39], [8.03, 8.48, 8.13], [3.81, 8.61, 0.96], [6.05, 0.46, 0.44], [8.8, 9.74, 0.79], [4.38, 2.28, 5.62], [9.63, 4.93, 9.45], [2.92, 5.64, 7.97], [5.9, 5.06, 3.87], [9.94, 6.47, 7.33], [2.43, 7.35, 4.11], [9.35, 7.45, 10.47], [0.12, 4.38, 4.05], [3.89, 2.85, 10.64], [4.94, 3.99, 8.12], [5.93, 3.44, 1.37], [2.71, 9.77, 9.37], [3.6, 6.45, 1.98], [4.37, 7.7, 9.42], [10.53, 7.53, 5.05], [1.26, 5.7, 5.99], [1.79, 3.5, 7.29], [1.29, 4.21, 9.94], [3.56, 0.46, 0.36], [8.11, 2.94, 3.22], [5.6, 7.76, 6.89], [9.04, 0.14, 3.39], [4.01, 5.34, 10.51], [3.48, 9.83, 3.4], [5.76, 10.13, 5.41]], "Ta": [[4.83, 6.99, 0.5], [5.31, 9.43, 3.73], [10.06, 5.39, 5.49], [1.52, 3.24, 3.33], [6.63, 9.34, 6.98], [3.52, 1.03, 4.56]], "Zr": [[7.84, 7.86, 1.35], [3.58, 3.91, 6.54], [4.75, 1.71, 1.58], [7.31, 4.58, 2.52], [3.99, 5.89, 3.82], [5.77, 3.88, 9.96], [9.25, 9.14, 4.52], [6.61, 6.39, 5.4], [2.02, 8.31, 2.22], [4.83, 6.25, 8.1], [9.49, 2.85, 10.12], [4.74, 9.72, 10.11], [9.36, 10.53, 7.96], [0.38, 2.13, 6.73], [0.93, 5.32, 8.15], [10.47, 5.61, 0.6], [8.38, 6.47, 8.58], [1.95, 10.04, 7.45], [10.49, 10.75, 1.7]]}}, "density": {"method": "The volume that VASP's r²SCAN+rVV10 gave after the learned potential's quench.", "known_error": "It was 4% from the measured density (root mean square) in 45 oxide glasses and dense films.", "g_per_cm3": 5.7}, "thermal_conductivity": {"method": "Calculated by the harmonic theory of Allen and Feldman, in r²SCAN+rVV10 without spin, by our plane-wave PAW DFT code. That relaxed the cell's atoms again at its volume, to 0.003 eV/Å, and found its force constants by perturbation theory, at 500 eV and Γ. They were interpolated to 4×4×4 wavevectors, with the long-ranged forces of the Born charges. A mode's diffusivity sums its couplings to the others by the heat flux, and we gave that sum's delta function a Gaussian's standard deviation of 1.2 meV, which is four spacings of the lower half of the modes. The modes have Bose–Einstein statistics, and the structure is frozen at every temperature. Anharmonicity, the long free paths of sound waves, any electrons' heat and a film's interfaces are left out.", "known_error": "It usually reads low, and it failed its check on films. For about 55 bulk oxide glasses at room temperature, it gave a median 0.8 of the measured value, and 0.65 to 1.1 for eight in ten. About a quarter of those were measured as diffusivities, which we multiplied by our own heat capacities. For 19 oxide and nitride films the median was 0.8 too, but that range was 0.5 to 1.6, and it predicted the changes between one laboratory's films no better than assuming none. In–Zn and In–Ga–Zn oxides read 0.45 to 0.75, and no oxide of Hf or Zr could be checked. Other temperatures are nearly unchecked, and the cold values can be much lower still, as Si₃N₄'s was at 100 K.", "at_300_k_w_per_m_k": 0.823, "along_x_y_and_z_at_300_k_w_per_m_k": [0.847, 0.776, 0.847], "by_temperature_w_per_m_k": {"100 K": 0.402, "150 K": 0.561, "200 K": 0.677, "250 K": 0.762, "300 K": 0.823, "400 K": 0.902, "500 K": 0.948, "600 K": 0.975}}, "dielectric_response": {"method": "Perturbation theory in r²SCAN+rVV10 by our DFT code, on a shifted 2×2×2 mesh, with the ions' part from the harmonic modes at Γ. One soft mode can dominate that part in a cell.", "known_error": "These weren't themselves checked against measurements. In 356 oxide cells both constants were a median 2% above those of a method in VASP, whose static constant erred by about 25% against measured oxides. That one was 1.6 to 1.8 times too high for five of nine films with much La or Zr, and only 0.4 to 0.6 of the four highest measured constants, those of Nb₂O₅, SrTa₂O₆, LaLuO₃ and a bismuth borate.", "electronic_dielectric_constant": 4.26, "static_dielectric_constant": 20.6, "mean_born_charges_e": {"Ge": 3.71, "O": -2.4, "Ta": 5.83, "Zr": 5.2}}, "notes_on_the_results": {"remarks": ["1 of the 6 melts showed Bragg peaks at first, and ended amorphous only when cooled again, faster."]}, "run_times": ["r²SCAN+rVV10 relaxation, perturbation theory with a field and Allen–Feldman sums in our DFT code (96 atoms): 533 s on 16 vCPUs (AMD EPYC)."]}